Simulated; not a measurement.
{"formula": "K4GeO4", "space_group": "P-1", "property": "band gap under pressure", "method": {"name": "r²SCAN, from cells of slightly less and more volume with the shape and atoms relaxed, at 0 K", "program": "dft", "known_error": "In our tests of r²SCAN on nine mostly stiff crystals without moments, the gap's dE/d ln V was on average 1.0 eV from the measured one and its dE/dP 7 meV per GPa, though a soft crystal's error per GPa can be many times that."}, "notes": ["The remaining notes are on the crystal's structure and ground state.", "The gap in r²SCAN is typically 20 to 30% too narrow, by our tests."], "values": {"gap_slope_with_pressure_meV_per_GPa": 109, "gap_slope_with_log_volume_eV": -4.33, "least_direct_gap_slope_with_log_volume_eV": -4.73, "hydrostatic_bulk_modulus_GPa": 39.6}, "structure": {"cell": {"a": 6.319, "b": 6.419, "c": 9.308, "alpha": 72.42, "beta": 80.19, "gamma": 66.5}, "sites": [["K", "2i", 0.2175, 0.4641, 0.1254], ["K", "2i", 0.2466, 0.2701, 0.5367], ["K", "2i", 0.2504, 0.9177, 0.3474], ["K", "2i", 0.2803, 0.0023, 0.9428], ["Ge", "2i", 0.2626, 0.6579, 0.7487], ["O", "2i", 0.0435, 0.7926, 0.8767], ["O", "2i", 0.1105, 0.6693, 0.6015], ["O", "2i", 0.4337, 0.3634, 0.8398], ["O", "2i", 0.4415, 0.8268, 0.6849]], "relaxed_in": "r²SCAN", "starting_structure": "a measured one from the Crystallography Open Database"}, "ground_state": {"method": "r²SCAN", "program": "dft", "energy_above_hull_meV_per_atom": 0, "band_gap_eV": 3.51, "magnetic_order": "none"}, "notes_on_the_results": {"notes": ["With 2% less and more volume (steps of 0.02 in ln V), and the shape and atoms relaxed, the pressure changes by +0.84 and −0.75 GPa, which is a bulk modulus of 39.6 GPa. Each 1% of volume changes a by 0.44%, b by 0.37% and c by 0.17%, and the angles too.", "The r²SCAN gap changes by +87 meV when squeezed and by −86 meV when stretched, so dE/d ln V is −4.33 eV and dE/dP is 109.1 meV per GPa.", "The least direct gap changes by +96 meV when squeezed and by −93 meV when stretched, so its dE/d ln V is −4.73 eV and its dE/dP is 119.3 meV per GPa."]}, "run_times": {"this_property": ["r²SCAN relaxation in a fixed cell, 11 runs (18 atoms, 140 k-points): from 24 s (3 steps) to 41 s (5 steps) on 16 vCPUs (AMD EPYC), summing to 5.6 min.", "r²SCAN single point with band energies, 3 runs (18 atoms, 32 k-points): from 13 s (bands at 77 k-points) to 15 s (bands at 95 k-points) on 16 vCPUs (AMD EPYC), summing to 42 s.", "Together these used 1.7 vCPU-hours."]}}